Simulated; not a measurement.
{"formula": "Sc2NiCu", "space_group": "P4/mmm", "property": "plasma frequency and Fermi velocity", "method": {"name": "r²SCAN", "program": "The DFT code and BoltzTraP2 26.3.1", "known_error": "In our tests on 28 metals, its plasma frequencies missed the measured ones by 13% in the median and were mostly too high, most of all in the magnets Fe and FeSn, at 1.7 and 2.6 times the measured."}, "notes": ["BoltzTraP2 interpolated the bands from 288 irreducible k-points. The sums over the Fermi surface are at 300 K, without spin–orbit coupling. The plasma frequency is Drude's, unscreened. All electrons are taken to have one mean free path λ, which isn't calculated. Correlations that make electrons heavier are left out."], "values": {"plasma_frequency_eV": 5.92, "rms_fermi_velocity_1e5_m_per_s": 5.49, "resistivity_times_mean_free_path_1e-16_ohm_m2": 7.99, "lowest_plasma_frequency_eV": 5.78, "highest_plasma_frequency_eV": 5.99, "resistivity_times_mean_free_path_along_best_axis_1e-16_ohm_m2": 7.81, "resistivity_times_mean_free_path_along_worst_axis_1e-16_ohm_m2": 8.38}, "structure": {"cell": {"a": 3.186, "c": 6.408}, "sites": [["Sc", "2g", 0, 0, 0.2417], ["Ni", "1c", 0.5, 0.5, 0], ["Cu", "1d", 0.5, 0.5, 0.5]], "relaxed_in": "r²SCAN", "starting_structure": "a calculated one from the Alexandria database"}, "ground_state": {"method": "r²SCAN", "program": "dft", "energy_above_hull_meV_per_atom": 3, "magnetic_order": "none"}, "notes_on_the_results": {"notes": ["The plasma frequency is 5.99 eV in the ab plane and 5.78 along c, with a root mean square of 5.92. On their own k-mesh, these sums have 0.72 states per eV and atom at the Fermi level.", "The resistivity times λ is 7.81 × 10⁻¹⁶ Ω m² in the ab plane and 8.38 along c, with a harmonic mean of 7.99."]}, "run_times": {"this_property": ["r²SCAN single point with band energies, 3 runs (4 atoms, 648 k-points): from 7 s (bands at 108 k-points) to 10 s (bands at 288 k-points) on 4 vCPUs (AMD EPYC), summing to 25 s.", "BoltzTraP2, band interpolation and Boltzmann transport, 2 runs (4 atoms, 4 bands): 6 s (108 irreducible k-points) and 7 s (288 irreducible k-points) on 4 vCPUs (AMD EPYC).", "Together these used 2.5 vCPU-minutes."]}}